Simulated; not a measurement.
{"material": "amorphous SiO₂/largely crystalline HfO₂ with an oxide layer of 50% Mg and 50% Sm", "family": "dipole layers between amorphous silica and largely crystalline hafnia", "design": {"dopant": "Mg", "codopant": "Sm", "share": 50}, "added_cations_1e14_per_cm2": {"Mg": 3.63, "Sm": 3.63}, "method": "Learned potentials made this structure. NEP89 quenched the two films, and PET-MAD relaxed them, and then, with every mass set to 25 u, melted the middle of the stack at 5000 K, held it at 3200 K for 4.5 ps, cooled it to 1400 K in 9 ps and then to 100 K, and relaxed it. r²SCAN in our DFT code at 500 eV (PAW, Γ point, dipole correction) then relaxed it for up to 12 steps, towards 0.12 eV/Å. Atoms tagged 0 stayed where the potentials put them, and those tagged 2 moved as one body. The undoped stacks' and crystalline oxides' values were calculated beforehand in our DFT code, with the same PAW files. A threshold shift is the vacuum step of a blank, which is the same stack with a layer of HfO₂, less this stack's. The learned potential is poor for open 4f shells, so it melted Y in place of Sm, and only the DFT relaxation tells the two apart. There Sm is trivalent, with its 4f electrons held in the core, so their levels are left out of the gap.", "check_against_measurements": "This method missed its check: for six elements, differences between mean shifts were 0.32 V off, where 0.25 was allowed and predicting no change gives 0.44. That supports a large change's direction, and not its size. The other quantities are unchecked. No measured shift was compared for Sm.", "limits": "There is no silicon channel, gate metal or fixed charge, and the layer was put at the interface by hand. The potentials have no explicit long-range electrostatics. PET-MAD's energies favour large dipoles more than r²SCAN's do, so it probably exaggerates differences between layers. The slab's free faces can set its gap. The melt's height is fixed by an assumed volume for each oxide, which the added thickness mostly repeats.", "note": "This is one small glass. Its step scatters from glass to glass by 0.6 to 1.2 V, depending on the layer, so only the mean of many is a prediction. A state's shares are as our DFT code divides it among the atoms, and another division would give other shares.", "caution": "Some of these results are doubtful; see the notes after them.", "zero_of_the_shifts": "The blank only adds HfO₂ to HfO₂, which should shift nothing, yet its vacuum step lies 0.26 ± 0.05 V from that of the stack with no layer, for an unknown cause. So the zero of these shifts is unsure by about that much, and those from the blank were mostly more negative than the measured ones.", "threshold_shift_of_all_cells_V": {"mean": -0.436, "standard_error": 0.072, "cells": 128, "mean_from_the_stack_with_no_layer": -0.172}, "r2SCAN": {"vacuum_step_hafnia_less_silica_eV": -1.881, "slab_gap_eV": 3.653, "highest_filled_state_shares": {"O": 0.93, "Si": 0.01, "Hf": 0.02, "Sm": 0.03, "Mg": 0.01}, "lowest_empty_state_shares": {"O": 0.42, "Si": 0.0, "Hf": 0.56, "Sm": 0.02, "Mg": 0.0}, "threshold_shift_V": 0.71, "largest_force_left_eV_per_angstrom": 0.314, "dopants": {"Mg": {"effective_coordination_number": 4.46, "oxygen_bond_angstrom": 2.027, "share_of_its_oxygens_on_Si": 0.5, "share_of_its_oxygens_on_Hf": 0.62}, "Sm": {"effective_coordination_number": 5.78, "oxygen_bond_angstrom": 2.378, "share_of_its_oxygens_on_Si": 0.26, "share_of_its_oxygens_on_Hf": 0.78}}, "Si_O_Si_bridges": 42, "oxygens_on_one_Si": 12, "O_O_bonds": 0}, "structure_from_the_learned_potentials": {"cell_angstrom": [10.5, 10.5, 28.0], "elements": "O O O O O Si Si O O O O O O O Si O O Si O O O Si Si Si Si O O Si O O O Si O Si O O O O O O O Si O O O Si O Si O O Si Si O O Si O Si O O Si Si O O O Si O Si O O Si O Si Hf Hf Hf Hf Hf O O O O Hf O O Hf O Hf Hf Hf O O O O Hf O Hf O O O O O O O O O O O O O O O Hf Hf O Hf O Hf O O O Hf O Hf O O O O Hf O Hf O Hf Hf Hf O O O O O O O O O Hf O O O O Sm O O Sm O Mg Mg Sm Mg Mg O O Sm O", "tags": "111011110011111000011110100010110000011011011000010000010010110001100001212121212122212122111222111222212211211212212212111122111111212212212211111111111111111111", "positions_angstrom": [[3.269, 5.965, 12.05], [2.377, 7.565, 10.176], [1.989, 4.888, 9.906], [6.349, 4.383, 5.527], [6.894, 8.836, 9.202], [2.979, 6.08, 10.422], [1.191, 3.272, 14.9], [4.296, 5.744, 9.576], [3.03, 7.819, 5.88], [0.044, 4.913, 8.258], [0.084, 0.35, 9.613], [7.955, 0.249, 13.272], [9.45, 8.434, 9.616], [6.119, 3.648, 9.638], [4.801, 5.455, 12.733], [4.617, 9.996, 6.048], [5.6, 1.878, 5.534], [1.66, 4.864, 8.314], [2.139, 3.711, 7.282], [0.805, 1.834, 14.28], [5.889, 5.449, 11.516], [6.741, 0.988, 12.371], [2.517, 8.909, 9.246], [7.954, 4.515, 5.792], [5.814, 5.243, 9.892], [3.749, 8.804, 8.229], [10.024, 2.492, 7.213], [2.183, 3.877, 5.661], [5.545, 0.239, 11.468], [4.959, 3.397, 7.607], [7.93, 8.071, 11.731], [8.679, 3.116, 11.271], [3.728, 3.622, 5.231], [8.817, 10.15, 5.928], [9.662, 0.844, 5.196], [1.021, 2.878, 5.066], [1.15, 9.013, 8.226], [7.317, 2.254, 11.514], [6.653, 6.282, 8.98], [2.187, 6.271, 7.719], [8.81, 4.276, 12.359], [4.001, 0.708, 11.001], [5.723, 0.973, 8.006], [5.146, 6.647, 13.774], [3.013, 10.072, 10.298], [6.803, 7.678, 8.079], [1.872, 5.429, 5.252], [10.202, 9.527, 8.71], [5.679, 7.827, 6.91], [0.101, 10.109, 12.215], [5.149, 3.364, 5.979], [10.038, 2.383, 5.586], [9.385, 9.998, 7.429], [8.171, 4.303, 7.407], [5.798, 0.552, 6.424], [4.229, 1.885, 9.88], [9.48, 3.697, 8.155], [8.848, 3.365, 5.046], [3.216, 1.266, 12.305], [4.233, 8.568, 6.715], [8.043, 8.868, 10.372], [9.016, 3.333, 9.68], [7.244, 10.468, 6.045], [8.555, 5.945, 5.275], [9.135, 7.288, 5.994], [10.493, 1.129, 17.279], [5.331, 2.414, 8.827], [8.223, 7.359, 7.353], [0.26, 7.228, 6.172], [1.817, 6.752, 6.208], [8.934, 8.699, 5.193], [9.877, 0.455, 11.059], [0.807, 1.305, 22.518], [6.793, 4.604, 18.432], [3.401, 3.056, 21.433], [1.726, 8.399, 19.049], [8.649, 6.556, 21.41], [2.754, 3.229, 15.4], [2.285, 4.804, 21.138], [3.588, 7.008, 19.134], [7.53, 4.806, 21.125], [3.871, 3.13, 17.369], [4.772, 3.06, 22.907], [7.214, 10.05, 22.943], [6.066, 1.304, 22.529], [8.148, 10.058, 19.35], [3.402, 6.557, 21.43], [9.181, 2.809, 17.091], [8.647, 10.055, 21.409], [1.958, 3.053, 22.954], [5.238, 7.665, 16.846], [7.979, 7.216, 14.682], [6.086, 9.724, 15.285], [6.066, 4.805, 22.527], [10.016, 3.055, 22.885], [0.811, 4.803, 22.52], [5.554, 2.807, 18.563], [5.597, 10.224, 18.361], [8.508, 2.48, 15.153], [4.811, 1.312, 20.948], [4.812, 8.306, 20.946], [7.215, 6.556, 22.941], [1.957, 6.556, 22.947], [2.407, 8.473, 17.142], [7.531, 8.305, 21.122], [10.058, 1.309, 20.928], [8.041, 4.519, 16.941], [0.111, 3.85, 16.007], [10.059, 8.309, 20.93], [5.042, 4.977, 17.287], [3.278, 0.303, 14.7], [6.068, 8.303, 22.525], [3.578, 6.444, 17.114], [7.214, 3.057, 22.943], [0.81, 8.306, 22.518], [0.543, 9.496, 14.657], [3.4, 10.059, 21.43], [4.77, 10.059, 22.902], [0.913, 4.364, 13.733], [1.956, 10.056, 22.951], [4.049, 2.103, 14.12], [7.171, 6.418, 19.14], [6.724, 1.218, 18.99], [9.894, 8.344, 16.983], [10.017, 6.557, 22.884], [4.771, 6.557, 22.906], [2.84, 3.058, 19.362], [6.169, 7.799, 15.041], [0.896, 6.565, 19.02], [0.889, 7.966, 15.711], [0.449, 9.966, 19.042], [1.353, 4.644, 19.154], [8.648, 3.056, 21.41], [1.481, 1.3, 18.868], [2.283, 1.308, 21.135], [10.059, 4.804, 20.932], [2.549, 6.678, 15.366], [2.286, 8.309, 21.137], [4.809, 4.81, 20.947], [2.944, 10.05, 19.415], [10.015, 10.061, 22.884], [7.53, 1.305, 21.132], [2.482, 4.779, 17.528], [9.38, 10.075, 17.77], [0.101, 6.877, 14.131], [8.333, 10.457, 10.713], [4.444, 4.052, 13.382], [9.82, 1.961, 11.697], [4.131, 10.254, 16.579], [7.838, 1.052, 17.246], [0.271, 3.101, 18.697], [9.202, 8.641, 13.379], [5.92, 1.641, 13.614], [1.67, 0.228, 13.544], [6.864, 1.184, 15.334], [9.258, 5.017, 14.366], [9.466, 1.565, 13.732], [1.926, 5.95, 13.655], [8.079, 2.99, 19.156], [2.798, 1.358, 17.445], [5.879, 8.121, 19.018], [4.999, 1.951, 16.034]]}, "structure_after_r2SCAN": {"cell_angstrom": [10.5, 10.5, 28.0], "elements": "O O O O O Si Si O O O O O O O Si O O Si O O O Si Si Si Si O O Si O O O Si O Si O O O O O O O Si O O O Si O Si O O Si Si O O Si O Si O O Si Si O O O Si O Si O O Si O Si Hf Hf Hf Hf Hf O O O O Hf O O Hf O Hf Hf Hf O O O O Hf O Hf O O O O O O O O O O O O O O O Hf Hf O Hf O Hf O O O Hf O Hf O O O O Hf O Hf O Hf Hf Hf O O O O O O O O O Hf O O O O Sm O O Sm O Mg Mg Sm Mg Mg O O Sm O", "tags": "111011110011111000011110100010110000011011011000010000010010110001100001212121212122212122111222111222212211211212212212111122111111212212212211111111111111111111", "positions_angstrom": [[3.136, 5.876, 11.994], [2.35, 7.56, 10.156], [1.98, 4.851, 9.893], [6.349, 4.383, 5.527], [6.88, 8.85, 9.168], [2.939, 6.074, 10.374], [1.006, 2.986, 14.836], [4.268, 5.774, 9.532], [3.03, 7.819, 5.88], [0.044, 4.913, 8.258], [0.068, 0.323, 9.652], [7.773, 0.147, 13.208], [9.45, 8.413, 9.598], [6.099, 3.668, 9.633], [4.644, 5.424, 12.681], [4.617, 9.996, 6.048], [5.6, 1.878, 5.534], [1.66, 4.864, 8.314], [2.139, 3.711, 7.282], [0.646, 1.492, 14.342], [5.773, 5.437, 11.513], [6.616, 0.909, 12.281], [2.498, 8.896, 9.221], [7.954, 4.515, 5.792], [5.776, 5.258, 9.882], [3.749, 8.804, 8.229], [10.024, 2.492, 7.213], [2.183, 3.877, 5.661], [5.405, 0.156, 11.423], [4.959, 3.397, 7.607], [7.866, 7.972, 11.655], [8.525, 3.037, 11.176], [3.728, 3.622, 5.231], [8.817, 10.15, 5.928], [9.662, 0.844, 5.196], [1.021, 2.878, 5.066], [1.15, 9.013, 8.226], [7.19, 2.114, 11.346], [6.646, 6.296, 9.002], [2.187, 6.271, 7.719], [8.536, 4.235, 12.207], [3.913, 0.713, 10.929], [5.723, 0.973, 8.006], [4.904, 6.655, 13.695], [2.925, 10.077, 10.264], [6.803, 7.678, 8.079], [1.872, 5.429, 5.252], [10.202, 9.527, 8.71], [5.679, 7.827, 6.91], [-0.075, 10.117, 12.285], [5.149, 3.364, 5.979], [10.038, 2.383, 5.586], [9.385, 9.998, 7.429], [8.171, 4.303, 7.407], [5.798, 0.552, 6.424], [4.196, 1.892, 9.833], [9.48, 3.697, 8.155], [8.848, 3.365, 5.046], [3.094, 1.334, 12.178], [4.233, 8.568, 6.715], [8.026, 8.816, 10.332], [8.98, 3.247, 9.624], [7.244, 10.468, 6.045], [8.555, 5.945, 5.275], [9.135, 7.288, 5.994], [10.237, 0.87, 17.118], [5.332, 2.415, 8.82], [8.223, 7.359, 7.353], [0.26, 7.228, 6.172], [1.817, 6.752, 6.208], [8.934, 8.699, 5.193], [9.788, 0.427, 11.055], [0.447, 0.972, 22.3], [6.6, 4.358, 18.32], [3.041, 2.722, 21.215], [1.367, 8.004, 18.873], [8.29, 6.222, 21.192], [2.588, 3.015, 15.277], [1.925, 4.47, 20.92], [3.004, 6.497, 19.054], [7.17, 4.473, 20.908], [3.662, 2.846, 17.255], [4.412, 2.726, 22.689], [6.854, 9.716, 22.725], [5.706, 0.97, 22.312], [7.77, 9.645, 19.083], [3.042, 6.224, 21.213], [8.997, 2.585, 16.985], [8.288, 9.722, 21.191], [1.598, 2.719, 22.736], [4.99, 7.439, 16.77], [7.739, 6.848, 14.598], [6.037, 9.493, 15.192], [5.707, 4.472, 22.309], [9.656, 2.721, 22.667], [0.451, 4.469, 22.302], [5.322, 2.594, 18.496], [5.276, 10.082, 18.182], [8.377, 2.313, 15.017], [4.451, 0.978, 20.73], [4.452, 7.972, 20.728], [6.855, 6.222, 22.723], [1.597, 6.222, 22.729], [2.174, 8.091, 17.027], [7.171, 7.971, 20.904], [9.699, 0.975, 20.71], [7.82, 4.276, 16.817], [-0.018, 3.594, 15.982], [9.699, 7.976, 20.712], [4.859, 4.745, 17.214], [3.288, 0.201, 14.429], [5.708, 7.969, 22.307], [3.354, 6.137, 16.999], [6.855, 2.723, 22.725], [0.45, 7.973, 22.3], [1.021, 8.964, 14.296], [3.04, 9.725, 21.212], [4.411, 9.725, 22.684], [0.689, 3.993, 13.614], [1.596, 9.722, 22.733], [3.951, 2.039, 13.999], [7.138, 6.146, 19.017], [6.463, 0.993, 18.788], [9.515, 8.47, 16.163], [9.658, 6.223, 22.666], [4.411, 6.223, 22.688], [2.567, 2.718, 19.169], [6.01, 7.576, 15.004], [0.378, 6.262, 18.522], [0.783, 7.606, 15.501], [0.092, 9.556, 18.73], [1.077, 4.416, 18.9], [8.288, 2.723, 21.192], [1.23, 0.958, 18.657], [1.923, 0.974, 20.917], [9.699, 4.47, 20.714], [2.375, 6.263, 15.24], [1.926, 7.976, 20.919], [4.449, 4.476, 20.729], [2.564, 9.729, 19.195], [9.655, 9.728, 22.666], [7.17, 0.971, 20.914], [2.288, 4.458, 17.357], [9.071, 9.835, 17.47], [-0.09, 6.543, 14.012], [8.279, 10.398, 10.671], [4.313, 4.041, 13.376], [9.683, 1.933, 11.679], [3.847, 9.927, 16.369], [7.61, 0.853, 17.074], [0.038, 2.82, 18.571], [9.07, 8.453, 13.428], [5.834, 1.654, 13.495], [1.647, 0.068, 13.374], [6.702, 1.004, 15.174], [8.916, 4.746, 14.329], [9.358, 1.358, 13.631], [1.715, 5.576, 13.501], [7.861, 2.713, 18.995], [2.525, 1.093, 17.231], [5.882, 8.014, 18.866], [4.855, 1.778, 15.931]]}, "notes_on_the_results": {"known_limit": "Where our DFT code holds a lanthanide's 4f shell in the core, it uses pslibrary's PAW files with an added f projector. That projector was set by agreement with VASP, so a repeat in VASP isn't wholly independent. "}, "run_times": ["melt and quench of 2 cells with the learned potential PET-MAD, 64 runs (162 atoms): 2,073 to 5,385 s each on 4 vCPUs (AMD EPYC, Intel Xeon).", "r²SCAN relaxation in our DFT code, 128 runs (162 atoms): 126 to 837 s each on 16 vCPUs (AMD EPYC, Intel Xeon).", "HSE06 single point in our DFT code, 4 runs (162 atoms): 454 to 574 s each on 16 vCPUs (AMD EPYC)."]}